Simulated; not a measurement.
{"formula": "Mn(H2PO4)2·4H2O", "space_group": "P-1", "property": "magnetic ground state among collinear orders", "method": {"name": "r²SCAN+U+rVV10 (U = 1.7 eV on Mn)", "program": "dft", "known_error": "On oxides and halides with a U in our tests, it told rightly whether a magnet has a net moment or is an antiferromagnet in 158 of 184, missed measured ordered moments by 0.3 μB on average, and gave an order to 10 of 11 that really have none. Its competing phases and elements may have used one too. Put on one zero, their energies agreed within 0.13 meV per atom in nine of ten, but about one magnetic run in fifty ended in another state."}, "notes": ["The moments are spins alone, and a site's is that within a sphere whose radius is about 0.4 of its atom's shortest bond.", "In our tests on oxides of divalent Mn or Ni, the gap in r²SCAN with a U was mostly too narrow, by up to 1.8 eV."], "caution": "Some of these results are doubtful; see the notes after them.", "values": {"magnetic_order": "antiferromagnetic", "kind_of_order_is_decided_in_this_method": true, "net_moment_μB_per_formula_unit": 0.0, "site_moments_μB": {"Mn": [4.27, -4.27]}, "list_of_orders": [{"order": "the ground state's order (spins opposed in all of the Mn–Mn pairs at 4.91 Å, all at 5.60 Å, all at 6.10 Å and all at 6.46 Å)", "energy_meV_per_magnetic_atom": -0.6}, {"order": "spins opposed in all of the Mn–Mn pairs at 4.91 Å, all at 5.60 Å, all at 6.10 Å and none at 6.46 Å", "energy_meV_per_magnetic_atom": -0.6}, {"order": "spins opposed in all of the Mn–Mn pairs at 4.91 Å, all at 5.60 Å, none at 6.10 Å and all at 6.46 Å", "energy_meV_per_magnetic_atom": -0.6}, {"order": "spins opposed in all of the Mn–Mn pairs at 4.91 Å, all at 5.60 Å, none at 6.10 Å and none at 6.46 Å", "energy_meV_per_magnetic_atom": -0.5}, {"order": "parallel spins", "energy_meV_per_magnetic_atom": 0}]}, "structure": {"cell": {"a": 7.584, "b": 7.771, "c": 9.146, "alpha": 67.3, "beta": 85.52, "gamma": 73.4}, "sites": [["Mn", "2i", 0.1455, 0.2277, 0.2985], ["H", "2i", 0.0088, 0.3235, 0.8046], ["H", "2i", 0.1711, 0.6272, 0.5056], ["H", "2i", 0.1806, 0.7327, 0.8765], ["H", "2i", 0.2121, 0.8716, 0.0944], ["H", "2i", 0.3042, 0.0385, 0.0689], ["H", "2i", 0.3252, 0.994, 0.8557], ["H", "2i", 0.3289, 0.4432, 0.388], ["H", "2i", 0.3553, 0.5001, 0.6027], ["H", "2i", 0.3434, 0.8153, 0.4405], ["H", "2i", 0.413, 0.426, 0.2317], ["H", "2i", 0.4846, 0.7398, 0.134], ["H", "2i", 0.4793, 0.945, 0.3805], ["P", "2i", 0.091, 0.1009, 0.6959], ["P", "2i", 0.2454, 0.4313, 0.9161], ["O", "2i", 0.0242, 0.7945, 0.1946], ["O", "2i", 0.0441, 0.9099, 0.747], ["O", "2i", 0.0548, 0.2319, 0.5242], ["O", "2i", 0.0718, 0.4939, 0.8149], ["O", "2i", 0.263, 0.6077, 0.9521], ["O", "2i", 0.2656, 0.2567, 0.0694], ["O", "2i", 0.3007, 0.0618, 0.7385], ["O", "2i", 0.3048, 0.5822, 0.4954], ["O", "2i", 0.3215, 0.9159, 0.0516], ["O", "2i", 0.3462, 0.365, 0.3219], ["O", "2i", 0.3514, 0.9492, 0.4042], ["O", "2i", 0.4146, 0.3842, 0.8112]], "relaxed_in": "r²SCAN+U+rVV10 (U = 1.7 eV on Mn)", "starting_structure": "a calculated one from the Materials Cloud three-dimensional crystals database, as copied in the data set Massive Atomic Diversity"}, "ground_state": {"method": "r²SCAN+U+rVV10", "program": "dft", "energy_above_hull_meV_per_atom": 0}, "notes_on_the_results": {"notes": ["By their coarse meshes of k-points, the list's energies can be several meV off.", "The lowest orders that were compared lie within 1 meV per magnetic atom of each other, so in this method the crystal would order only below about 10 K, if at all, unless other pairs of spins couple more strongly.", "Spins are opposed in all of the Mn–Mn pairs at 4.91 Å and in all at 5.60 Å. The spins form alternating (001) layers, 3.4 to 5.0 Å apart.", "This is the lowest state found from 16 collinear starts. The list's distances and energies, per Mn, are from rougher runs with fewer k-points, on the structure relaxed from parallel spins. With the full k-points, and relaxed only where that promised a gain, this state lies 0.6 meV per Mn below parallel spins. Relaxing this order promised next to no gain, so its structure is the one to which the parallel start relaxed. The list leaves out further states, from −0.5 up."]}}